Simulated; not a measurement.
{"formula": "Sc4Ru2PdIn", "space_group": "R-3m", "property": "Bader charges", "method": {"name": "r²SCAN, with Bader's analysis of the density", "program": "our DFT code", "known_error": "In our tests on over 100 crystals, our DFT code's and VASP's mean charges of an element differed by 0.01 e in the median, and by about 0.3 e at most, in perchlorates, where our DFT code's match a calculation with all the electrons."}, "notes": ["A Bader charge is not an oxidation state: in a salt it's usually smaller, and in an alloy it also counts how the atoms share the space.", "Our own script averages the atoms' charges, and gives any maximum of the density on a bond between two like atoms of a non-metal or metalloid to those atoms.", "Electrons between the atoms, as in an electride, count as an atom's unless the density has a maximum there."], "structure": {"cell": {"a": 4.657, "c": 22.94}, "sites": [["Sc", "6c", 0, 0, 0.1196], ["Sc", "6c", 0, 0, 0.3711], ["Ru", "6c", 0, 0, 0.249], ["Pd", "3a", 0, 0, 0], ["In", "3b", 0, 0, 0.5]], "relaxed_in": "r²SCAN", "starting_structure": "a calculated one from the Alexandria database"}, "values": {"mean_charges_e": {"Sc": 1.52, "Ru": -1.8, "Pd": -1.57, "In": -0.89}, "mean_basin_volumes_Å3": {"Sc": 10.8, "Ru": 26.4, "Pd": 23.7, "In": 24.2}}, "ground_state": {"method": "r²SCAN", "program": "our DFT code", "energy_above_hull_meV_per_atom": 97, "magnetic_order": "none"}, "run_times": {"this_property": ["Our DFT code, r²SCAN single point with Bader charges (8 atoms, 784 k-points): 32 s on 4 vCPUs (Intel Xeon)."]}}